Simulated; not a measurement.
{"formula": "Sc3SeI4Cl3", "space_group": "P3m1", "property": "orbital make-up of the electronic states", "method": {"name": "r²SCAN+rVV10, with Löwdin's projections of the states", "program": "our DFT code", "known_error": "In our tests on 61 crystals, our DFT code and VASP agreed within 0.05 eV on a centre and 1 point on a share nine times in ten, but another choice of orbitals often changes a share by 10 to 60% of itself, and typically moves a centre by 0.1 eV, or by 0.3 for an early metal's d and 0.7 for a metal's p."}, "notes": ["Our DFT code projects the states on free atoms' orbitals, made orthogonal by Löwdin's method, and our own script averages over energy, so counts and shares are approximate.", "A shell's centre is the mean energy of the middle 80% of its filled states, over all its element's atoms, and its marks are the means around their 10% and 90% points. Its count includes its share of the bonds, so a formally empty shell has one too.", "Energies are from the valence-band top, and states are counted down to −17 eV. A shell may have gaps between its marks, so its centre is a mean and needn't be a level. Weight in a distant band can pull a mark far out, and the centre too.", "The shares of the highest filled and the lowest empty state are means over any states that are degenerate with them. Those within 0.3 eV can differ, since a flatter band nearby can outweigh that state.", "The rest of the states lies in shells that aren't named, such as most elements' outer s, or in no orbital, as between the atoms. Most metals' empty p shells aren't projected on, so their neighbours' counts and shares take in part of that weight.", "The d shell of Sc is wide enough to take in part of the neighbours' states, so its weight in the filled states can be too high.", "These states are calculated without spin–orbit coupling, which would split I 5p and Se 4p.", "The remaining notes are on the crystal's structure and ground state.", "The gap of a halide in r²SCAN+rVV10 is typically 25 to 35% too narrow, by our tests.", "With spin–orbit coupling a gap in r²SCAN+rVV10 is usually too narrow, so it needn't be nearer the real one than the gap without."], "structure": {"cell": {"a": 7.921, "c": 6.487}, "sites": [["Sc", "3d", 0.1527, 0.8473, 0], ["Se", "1a", 0, 0, 0.2404], ["I", "1b", "1/3", "2/3", 0.7366], ["I", "3d", 0.5026, 0.4974, 0.2444], ["Cl", "3d", 0.8504, 0.1496, 0.7821]], "relaxed_in": "r²SCAN+rVV10", "starting_structure": "a calculated one from the Open Quantum Materials Database"}, "values": {"filled_shells": {"Sc 3d": {"electrons_per_atom": 1.6, "centre_eV": null, "lower_mark_eV": null, "upper_mark_eV": -1.0}, "Se 4p": {"electrons_per_atom": 4.6, "centre_eV": -1.58, "lower_mark_eV": -3.2, "upper_mark_eV": -0.9}, "I 5p": {"electrons_per_atom": 5.3, "centre_eV": -1.85, "lower_mark_eV": -3.3, "upper_mark_eV": -0.5}, "Cl 3p": {"electrons_per_atom": 5.4, "centre_eV": -3.3, "lower_mark_eV": -4.1, "upper_mark_eV": -1.9}}, "shares_within_0.3_eV_of_the_valence_band_top_percent": {"I 5p": 88, "Sc 3d": 6, "Cl 3p": 3, "Se 4p": 2, "the rest": 1}, "shares_within_0.3_eV_of_the_conduction_band_bottom_percent": {"Sc 3d": 89, "I 5p": 3, "Cl 3p": 2, "Se 4p": 2, "the rest": 5}, "shares_of_the_highest_filled_state_percent": {"I 5p": 86, "Sc 3d": 6, "Se 4p": 4, "Cl 3p": 3, "the rest": 1}, "shares_of_the_lowest_empty_state_percent": {"Sc 3d": 91, "I 5p": 2, "Cl 3p": 2, "Se 4p": 1, "the rest": 4}}, "ground_state": {"method": "r²SCAN+rVV10", "program": "our DFT code", "energy_above_hull_meV_per_atom": 43, "magnetic_order": "none"}, "notes_on_the_results": {"notes": ["Part of Sc 3d lies far down, among the s bands, which pull its lower mark down to −8.6 eV, and can pull its centre too, which comes out at −2.65 eV, so neither is given as a value."]}, "run_times": {"this_property": ["Our DFT code, r²SCAN+rVV10 single point with density of states (11 atoms, 4×4×4 k-mesh, 576-point k-mesh for the density of states): 42 s on 16 vCPUs (Intel Xeon)."]}}